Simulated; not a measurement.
{"formula": "Rb2PbMgF6", "space_group": "Fm-3m", "property": "refractive index and optical absorption", "method": {"name": "r²SCAN with spin–orbit coupling, by independent particles, with the shift that would give HSE06's gap without the coupling, and without excitons, local fields or phonons", "program": "dft", "known_error": "In our tests it missed 15 measured gaps of compounds of Tl, Pb or Bi by 0.4 eV on average, mostly too low, and eight refractive indices were 4% too high."}, "notes": ["Each transition is smeared by 0.1 eV, which limits how well an onset is placed.", "In our tests on five halides of Tl or Pb, HSE06's gap with the coupling was 0.4 to 1.0 eV narrower than the measured one.", "The remaining notes are on the crystal's structure and ground state.", "Without spin–orbit coupling, the gap in r²SCAN of a halide of Tl or Pb is typically about 10% too narrow.", "With spin–orbit coupling a gap in r²SCAN is usually too narrow, so it needn't be nearer the real one than the gap without."], "structure": {"cell": {"a": 8.801}, "sites": [["Rb", "8c", 0.25, 0.25, 0.25], ["Pb", "4a", 0, 0, 0], ["Mg", "4b", 0.5, 0.5, 0.5], ["F", "24e", 0.2739, 0, 0]], "relaxed_in": "r²SCAN", "starting_structure": "a calculated one from the Alexandria database"}, "values": {"refractive_index_at_long_wavelengths": 1.57, "electronic_permittivity": 2.46, "refractive_index_at_589_nm": 1.59, "abbe_number": 45, "onset_of_direct_absorption_at_1_per_μm_eV": 6.07, "onset_above_band_gap_eV": 0.28, "onset_of_direct_absorption_at_10_per_μm_eV": 6.07, "direct_absorption_at_589_nm_per_μm": 0, "efficiency_of_an_ideal_solar_cell_0.5_μm_thick_by_direct_absorption_percent": 0.0}, "ground_state": {"method": "r²SCAN", "program": "dft", "energy_above_hull_meV_per_atom": 19, "magnetic_order": "none"}, "notes_on_the_results": {"notes": ["Every transition is moved up by 0.85 eV, which without the coupling would make the least direct gap 6.74 eV, as in HSE06. The coupling narrows r²SCAN's least direct gap by 0.67 eV, to 5.22 eV, which the shift makes 6.07 eV. It narrows r²SCAN's band gap by 0.80 eV, and the same change turns the 6.58 eV in HSE06 into 5.79 eV.", "Up to 13 eV, the mean ε₂, smoothed by 0.1 eV, has peaks of 3.7 at 6.2 eV, 3.0 at 7.5 eV, 3.5 at 7.9 eV and 1.7 at 9.3 eV.", "Without the coupling, by the same functional and shift, absorption would reach 1 per μm at 6.74 eV, which is 0.16 eV above its band gap of 6.58 eV; the index at 589 nm would be 1.57; the Abbe number would be 50.6; a film's efficiency would be 0.0%."]}, "run_times": {"this_property": ["HSE06 single point with band energies (10 atoms, 3×3×3 k-mesh, bands at 4 k-points): 9 s on 16 vCPUs (Intel Xeon).", "r²SCAN+SOC single point with band energies (10 atoms, 4×4×4 k-mesh, with a search for the band edges over many further k-points): 4 s on 16 vCPUs (AMD EPYC).", "r²SCAN+SOC single point with independent-particle optics (10 atoms, 5×5×5 k-mesh, 30×30×30 k-mesh for the optics, 160 bands): 4.1 min on 16 vCPUs (AMD EPYC).", "r²SCAN single point with independent-particle optics (10 atoms, 5×5×5 k-mesh, 30×30×30 k-mesh for the optics, 80 bands): 26 s on 16 vCPUs (AMD EPYC).", "r²SCAN single point with independent-particle optics (10 atoms, 5×5×5 k-mesh, 80 bands, k·p interpolation between the k-points): 25 s on 4 vCPUs (Intel Xeon).", "Together these used 78 vCPU-minutes."]}}